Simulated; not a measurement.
{"formula": "Pd6AuH3", "space_group": "P1", "property": "optical response and colour of a metal", "method": {"name": "r²SCAN", "program": "dft", "known_error": "In our tests on 21 metals, its reflectance near 633 nm missed the measured one by 4 percentage points in the median, but by 19 to 28 in copper, TiN and AuAl₂, and in an earlier test by 38 in VN."}, "notes": ["The spectrum is that of independent particles, without local fields or spin–orbit coupling. The free electrons' damping isn't calculated, but taken as 0.1 eV. The transitions between bands are smeared by 0.1 eV, and their lifetimes, which would smooth peaks and dips, are left out.", "A reflectance is a flat surface's at normal incidence, and the colour is that of its mirror reflection in daylight. They and ε are means over polarisations. The film is free-standing and has that mean ε, and the sunlight is AM1.5G. The sphere is far smaller than the wavelength, and a value for a range is a mean over photon energy.", "The lowest plasmon is taken as the first energy at which ε₁ rises through zero with an ε₂ under 2, or under 5 if that zero is sharp."], "values": {"unscreened_plasma_energy_of_free_electrons_eV": 4.98, "least_unscreened_plasma_energy_over_polarisations_eV": 4.8, "polarisation_of_plasmon_and_onset": "none, as they are those of the mean ε", "lowest_plasmon_eV": null, "interband_onset_eV": null, "reflectance_percent": {"450 nm": 56, "550 nm": 61, "633 nm": 63, "650 nm": 63}, "permittivity_at_633_nm": {"ε1": -8.5, "ε2": 18}, "interband_ε2": {"0.5 eV": 66, "0.75 eV": 50, "1 eV": 36, "1.25 eV": 28, "1.5 eV": 23, "2 eV": 17, "3 eV": 8.9, "5 eV": 4.2}, "plasmonic_quality_−ε1/ε2_at_633_nm": 0.47, "colour_CIELAB": {"L*": 82, "a*": 0, "b*": 4, "C*": 4}, "sunlight_absorbed_by_an_opaque_piece_percent": 34, "daylight_through_a_10_nm_film_percent": 27, "width_of_hyperbolic_range_eV": 0.0, "absorption_of_a_small_sphere_in_water_um2_per_um3": {"400 to 700 nm": 21, "700 to 1350 nm": 4.8}, "mean_interband_ε2_from_800_to_2500_nm": 39}, "structure": {"cell": {"a": 4.993, "b": 4.938, "c": 5.006, "alpha": 99.54, "beta": 99.35, "gamma": 99.49}, "sites": [["Pd", "1a", 0, 0, 0], ["Pd", "1a", 0.124, 0.2618, 0.5577], ["Pd", "1a", 0.2887, 0.5539, 0.1534], ["Pd", "1a", 0.4076, 0.8514, 0.7077], ["Pd", "1a", 0.7054, 0.404, 0.8436], ["Pd", "1a", 0.8485, 0.6974, 0.4215], ["Au", "1a", 0.5634, 0.1255, 0.2806], ["H", "1a", 0.3597, 0.5124, 0.812], ["H", "1a", 0.7402, 0.7639, 0.7423], ["H", "1a", 0.9684, 0.661, 0.0984]], "relaxed_in": "r²SCAN", "starting_structure": "a calculated one from the Alexandria database"}, "ground_state": {"method": "r²SCAN", "program": "dft", "energy_above_hull_meV_per_atom": 0, "magnetic_order": "none"}, "notes_on_the_results": {"notes": ["The free electrons' plasma energy is 4.98 eV (5.1 at 12° from a, 5.0 nearly perpendicular to the ab plane and 4.8 at 9° from b). The mean ε₁ first rises through zero at 5.69 eV, but with an ε₂ of 3.5 that is too damped to count as a plasmon. With such a loss a zero counts only if its width is under a fifth of its energy, and this one's width is 5.27 eV. The mean ε has no plasmon up to 24 eV.", "The mean ε₂ of the transitions between bands is already over 1 at 0.3 eV, the lowest energy that is looked at, so no onset is given.", "At 633 nm, depending on the polarisation, the reflectance runs from 61 to 64%, a contrast of 3 points.", "The absorption of a small sphere of it in water has no strong, clear peak between 0.5 and 5 eV, but rises to 91 μm² per μm³ by 5 eV. The sphere's plasmon needs ε₁ near −3.5 and a small ε₂.", "From 5.54 eV to 5.93 eV, ε₁ is negative for one polarisation and positive for another. But to count as hyperbolic it has to be larger in size than ε₂ in both, and no such range is 0.05 eV wide. Within that stretch it comes nearest at 5.71 eV, where ε is −0.25 + 3.6i at 34° from a and 0.26 + 3.4i at 23° from c."]}, "run_times": {"this_property": ["r²SCAN single point with independent-particle optics (10 atoms, 540 k-points, 135 bands, k·p interpolation between the k-points): 63 s on 16 vCPUs (AMD EPYC)."]}}